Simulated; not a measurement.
{"formula": "Nb2CuGa3", "space_group": "P6_3/mmc", "property": "electric field gradients and quadrupole couplings", "method": {"name": "r²SCAN", "program": "dft", "known_error": "In our tests on 74 crystals, 83 quadrupole couplings of various elements lay typically 10% from the measured ones, and within 25% four times in five, though small ones can be far off."}, "notes": ["The gradients are for atoms at rest. Vzz is the tensor's principal value of largest size. A coupling is the size of eQVzz/h, for the isotope's tabulated quadrupole moment Q (Stone, IAEA, INDC(NDS)-0833, 2021)."], "caution": "Some of these results are doubtful; see the notes after them.", "values": {"sites": {"Nb": {"Vzz_1e21_V_per_m2": -4.63, "asymmetry": 0.0, "isotope": "93Nb", "quadrupole_coupling_size_MHz": 35.9, "highest_NQR_line_MHz": 5.98}, "Cu": {"Vzz_1e21_V_per_m2": 2.14, "asymmetry": 0.0, "Vzz_axis": "along c", "isotope": "63Cu", "quadrupole_coupling_size_MHz": 11.4, "highest_NQR_line_MHz": 5.7}, "Ga": {"Vzz_1e21_V_per_m2": -3.84, "asymmetry": 0.79, "isotope": "69Ga", "quadrupole_coupling_size_MHz": 15.9, "highest_NQR_line_MHz": 8.72}}}, "structure": {"cell": {"a": 5.077, "c": 7.956}, "sites": [["Nb", "4f", "1/3", "2/3", 0.0684], ["Cu", "2a", 0, 0, 0], ["Ga", "6h", 0.83, 0.66, 0.25]], "relaxed_in": "r²SCAN", "starting_structure": "a calculated one from the Alexandria database"}, "ground_state": {"method": "r²SCAN", "program": "dft", "energy_above_hull_meV_per_atom": 10, "magnetic_order": "none"}, "notes_on_the_results": {"notes": ["By Löwdin's projections, Cu's d orbitals hold 9.67 electrons, and dxy + dx²−y² − (dxz + dyz)/2 − dz² is +0.01, with z along the axis of Vzz. These counts move charge from anions to cations, so they compare only between sites with like neighbours, and to about 0.03 electron. A positive imbalance makes Vzz more positive, but uneven p orbitals, which aren't counted, often outweigh it.", "At Nb and Ga, a coarser mesh of k-points may change the gradient by up to a quarter, or by 0.04 × 10²¹ V/m² where it is small.", "The remaining notes are on the crystal's structure and ground state.", "The crystal lies 10 meV per atom above another structure of this formula, one from our own calculations in space group Cmcm."]}, "run_times": {"this_property": ["r²SCAN single point with electric field gradients (12 atoms, 1,352 k-points): 10 s on 16 vCPUs (AMD EPYC).", "r²SCAN single point with electric field gradients (12 atoms, 700 k-points): 21 s on 4 vCPUs (AMD EPYC).", "r²SCAN single point (12 atoms, 700 k-points): 34 s on 4 vCPUs (AMD EPYC).", "Together these used 6.3 vCPU-minutes."]}}